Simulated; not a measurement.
{"formula": "Hf6Ru7Ga16", "space_group": "Fm-3m", "property": "Bader charges", "method": {"name": "r²SCAN, with Bader's analysis of the density", "program": "our DFT code", "known_error": "In our tests on over 100 crystals, our DFT code's and VASP's mean charges of an element differed by 0.01 e in the median, and by about 0.3 e at most, in perchlorates, where our DFT code's match a calculation with all the electrons."}, "notes": ["Sites are numbered by element in the order of the structure's list, and are given only where an element's atoms differ by 0.05 e or more.", "A Bader charge is not an oxidation state: in a salt it's usually smaller, and in an alloy it also counts how the atoms share the space.", "Our own script averages the atoms' charges, and gives any maximum of the density on a bond between two like atoms of a non-metal or metalloid to those atoms.", "Electrons between the atoms, as in an electride, count as an atom's unless the density has a maximum there.", "The values leave out spin–orbit coupling."], "values": {"mean_charges_e": {"Hf": 1.51, "Ru": -1.12, "Ga": -0.07}, "charges_of_unlike_sites_e": {"Ru1": -1.03, "Ru2": -1.13, "Ga1": 0.08, "Ga2": -0.23}, "mean_basin_volumes_Å3": {"Hf": 15.3, "Ru": 18.9, "Ga": 14.8}}, "structure": {"cell": {"a": 12.26}, "sites": [["Hf", "24e", 0.2852, 0, 0], ["Ru", "4a", 0, 0, 0], ["Ru", "24d", 0, 0.25, 0.25], ["Ga", "32f", 0.1235, 0.1235, 0.1235], ["Ga", "32f", 0.345, 0.345, 0.345]], "relaxed_in": "r²SCAN", "starting_structure": "a calculated one from the Open Quantum Materials Database"}, "ground_state": {"method": "r²SCAN", "program": "our DFT code", "energy_above_hull_meV_per_atom": 94, "magnetic_order": "none"}, "run_times": {"this_property": ["Our DFT code, r²SCAN single point with Bader charges (29 atoms, 6×6×6 k-mesh): 28 s on 16 vCPUs (AMD EPYC)."]}}